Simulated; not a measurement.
{"formula": "Th2PaPuSe4", "space_group": "P2/m", "property": "magnetic ground state among collinear orders", "method": {"name": "r²SCAN+rVV10", "program": "dft", "known_error": "On compounds of Ce, Yb and the actinides in our tests, it told rightly whether a magnet has a net moment or is an antiferromagnet in 29 of 41, and gave moments to 30 of 43 that have no magnetic order."}, "notes": ["The moments are spins alone, and a site's is that within a sphere whose radius is about 0.4 of its atom's shortest bond.", "The values with spin–orbit coupling rest on a further run, with no atom moved and the spins started along c. All the others leave it out. A small change in an actinide's spin doesn't show that the coupling matters little.", "Few compounds of Pa have been made, so a missing competing phase is likelier than usual.", "A partly filled 5f shell has several states in r²SCAN, and a calculation can end in one that is up to 0.1 eV per atom above the lowest, with another gap and another ranking of the magnetic orders. In our tests, r²SCAN's volumes for metals with moments on uranium, plutonium or americium ran from 6% too small to 15% too large.", "The moments on protactinium and plutonium are the spins alone, without the orbital moment, which opposes the spin and is usually as large or larger. The real moments on protactinium and plutonium, and their order, may be quite different, and in many such metals they vanish. With five 5f electrons plutonium's real moment is about 1 μB at most, and with six it is zero, so a larger spin here doesn't mean a larger real moment.", "DFT can miss strong correlation in the 5f bands of protactinium and plutonium, so the real states at the Fermi level may be quite different.", "r²SCAN+rVV10 can give a metal moments that are too large, or that the real one lacks, and can choose the wrong order."], "caution": "Some of these results are doubtful; see the notes after them.", "values": {"magnetic_order": "antiferromagnetic", "kind_of_order_is_decided_in_this_method": true, "net_moment_μB_per_formula_unit": 0.0, "site_moments_μB": {"Pa": [0.95, -0.95], "Pu": [5.08, -5.08]}, "with_spin_orbit": {"sizes_of_spin_moments_μB": {"Pa": 0.76, "Pu": 4.84}}, "without_it_on_the_same_k_points": {"sizes_of_spin_moments_μB": {"Pa": 0.94, "Pu": 5.08}}, "list_of_orders": [{"order": "the ground state's order (spins opposed in none of the Pa–Pa pairs at 4.02 Å, all of the Pa–Pu pairs at 4.27 Å and all of the Pa–Pa pairs at 7.00 Å)", "energy_meV_per_magnetic_atom": -25}, {"order": "Pa opposed to Pu (spins opposed in none of the Pa–Pa pairs at 4.02 Å, all of the Pa–Pu pairs at 4.27 Å and none of the Pa–Pa pairs at 7.00 Å)", "energy_meV_per_magnetic_atom": -3.1}, {"order": "parallel spins (0.7 μB on Pa)", "energy_meV_per_magnetic_atom": 0}, {"order": "spins opposed in all of the Pa–Pa pairs at 4.02 Å, half of the Pa–Pu pairs at 4.27 Å and none of the Pa–Pa pairs at 7.00 Å", "energy_meV_per_magnetic_atom": 23}]}, "structure": {"cell": {"a": 7.533, "b": 4.017, "c": 6.996, "beta": 107.74}, "sites": [["Th", "1a", 0, 0, 0], ["Th", "1e", 0.5, 0.5, 0], ["Pa", "1f", 0, 0.5, 0.5], ["Pu", "1g", 0.5, 0, 0.5], ["Se", "2m", 0.2485, 0, 0.7421], ["Se", "2n", 0.2542, 0.5, 0.2578]], "relaxed_in": "r²SCAN+rVV10", "starting_structure": "a calculated one from the Alexandria database"}, "ground_state": {"method": "r²SCAN+rVV10", "program": "dft", "energy_above_hull_meV_per_atom": 31}, "notes_on_the_results": {"notes": ["By their coarse meshes of k-points, the list's energies can be several meV off.", "Spins are parallel out to 4.02 Å, and opposed in all of the Pa–Pu pairs at 4.27 Å.", "This is the lowest state found from 19 collinear starts. The list's distances and energies, per Pa or Pu atom, are from rougher runs with fewer k-points, on one structure close to the final one. With the two compared states relaxed and with the full k-points, this state lies 5.4 meV per Pa or Pu atom below parallel spins. The list leaves out further states, from +3.4 up."]}}